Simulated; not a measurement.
{"formula": "Sr3Ag2Ga7", "space_group": "R-3m", "property": "electric field gradients and quadrupole couplings", "method": {"name": "r²SCAN", "program": "dft", "known_error": "In our tests on 74 crystals, 83 quadrupole couplings of various elements lay typically 10% from the measured ones, and within 25% four times in five, though small ones can be far off."}, "notes": ["The gradients are for atoms at rest. Vzz is the tensor's principal value of largest size. A coupling is the size of eQVzz/h, for the isotope's tabulated quadrupole moment Q (Stone, IAEA, INDC(NDS)-0833, 2021). A site's number counts its element's sites in the structure's order."], "caution": "Some of these results are doubtful; see the notes after them.", "values": {"sites": {"Sr1": {"Vzz_1e21_V_per_m2": 4.57, "asymmetry": 0.0, "isotope": "87Sr", "quadrupole_coupling_size_MHz": 33.7, "highest_NQR_line_MHz": 5.62}, "Sr2": {"Vzz_1e21_V_per_m2": -0.29, "asymmetry": 0.0, "isotope": "87Sr", "quadrupole_coupling_size_MHz": 2.15, "highest_NQR_line_MHz": 0.359}, "Ag": {"Vzz_1e21_V_per_m2": -4.2, "asymmetry": 0.0}, "Ga1": {"Vzz_1e21_V_per_m2": 3.21, "asymmetry": 0.0, "Vzz_axis": "along c", "isotope": "69Ga", "quadrupole_coupling_size_MHz": 13.3, "highest_NQR_line_MHz": 6.64}, "Ga2": {"Vzz_1e21_V_per_m2": 3.55, "asymmetry": 0.47, "Vzz_axis": "at 63° to its shortest bond (to Ag)", "isotope": "69Ga", "quadrupole_coupling_size_MHz": 14.7, "highest_NQR_line_MHz": 7.59}}}, "structure": {"cell": {"a": 5.719, "c": 27.183}, "sites": [["Sr", "3a", 0, 0, 0], ["Sr", "6c", 0, 0, 0.1422], ["Ag", "6c", 0, 0, 0.3376], ["Ga", "3b", 0, 0, 0.5], ["Ga", "18h", 0.1609, 0.8391, 0.2518]], "relaxed_in": "r²SCAN", "starting_structure": "a calculated one from the Alexandria database"}, "ground_state": {"method": "r²SCAN", "program": "dft", "energy_above_hull_meV_per_atom": 104, "magnetic_order": "none"}, "notes_on_the_results": {"notes": ["By Löwdin's projections, Ga1's p orbital along the axis of Vzz holds 0.59 electrons, and the two across it 0.71 each on average; Ga2's p orbital along the axis of Vzz holds 0.63 electrons, and the two across it 0.79 each on average. These counts move charge from anions to cations, so they compare only between sites with like neighbours, and to about 0.03 electron. In our tests an imbalance of under 0.2 electron followed the gradient poorly.", "At Sr1, Sr2 and Ag, a coarser mesh of k-points may change the gradient by up to a quarter, or by 0.04 × 10²¹ V/m² where it is small."]}, "run_times": {"this_property": ["r²SCAN single point with electric field gradients (12 atoms, 864 k-points): 15 s on 16 vCPUs (AMD EPYC).", "r²SCAN single point with electric field gradients (12 atoms, 392 k-points): 21 s on 4 vCPUs (AMD EPYC).", "r²SCAN single point (12 atoms, 392 k-points): 37 s on 4 vCPUs (AMD EPYC).", "Together these used 7.9 vCPU-minutes."]}}